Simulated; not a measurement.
{"material": "amorphous SiO₂/largely crystalline HfO₂ with an oxide layer of 75% Dy and 25% B", "family": "dipole layers between amorphous silica and largely crystalline hafnia", "design": {"dopant": "Dy", "codopant": "B", "share": 25}, "added_cations_1e14_per_cm2": {"B": 1.81, "Dy": 5.44}, "method": "Learned potentials made this structure. NEP89 quenched the two films, and PET-MAD relaxed them, and then, with every mass set to 25 u, melted the middle of the stack at 5000 K, held it at 3200 K for 4.5 ps, cooled it to 1400 K in 9 ps and then to 100 K, and relaxed it. r²SCAN in our DFT code at 500 eV (PAW, Γ point, dipole correction) then relaxed it for up to 12 steps, towards 0.12 eV/Å. Atoms tagged 0 stayed where the potentials put them, and those tagged 2 moved as one body. The undoped stacks' and crystalline oxides' values were calculated beforehand in our DFT code, with the same PAW files. A threshold shift is the vacuum step of a blank, which is the same stack with a layer of HfO₂, less this stack's. The learned potential is poor for open 4f shells, so it melted Y in place of Dy, and only the DFT relaxation tells the two apart. There Dy is trivalent, with its 4f electrons held in the core, so their levels are left out of the gap.", "check_against_measurements": "This method missed its check: for six elements, differences between mean shifts were 0.32 V off, where 0.25 was allowed and predicting no change gives 0.44. That supports a large change's direction, and not its size. The other quantities are unchecked. No measured shift was compared for B. Measured with Dy alone, in other stacks: about −0.25 V from a 1 nm cap, of which an unknown share reached the interface (Van Elshocht et al., Journal of Vacuum Science and Technology B 27, 209, 2009).", "limits": "There is no silicon channel, gate metal or fixed charge, and the layer was put at the interface by hand. The potentials have no explicit long-range electrostatics. PET-MAD's energies favour large dipoles more than r²SCAN's do, so it probably exaggerates differences between layers. The slab's free faces can set its gap. The melt's height is fixed by an assumed volume for each oxide, which the added thickness mostly repeats.", "note": "This is one small glass. Its step scatters from glass to glass by 0.6 to 1.2 V, depending on the layer, so only the mean of many is a prediction. A state's shares are as our DFT code divides it among the atoms, and another division would give other shares.", "caution": "Some of these results are doubtful; see the notes after them.", "zero_of_the_shifts": "The blank only adds HfO₂ to HfO₂, which should shift nothing, yet its vacuum step lies 0.26 ± 0.05 V from that of the stack with no layer, for an unknown cause. So the zero of these shifts is unsure by about that much, and those from the blank were mostly more negative than the measured ones. This layer's mean shift is negative from the blank and positive from the stack with no layer, so the calculation doesn't show which way it moves a threshold.", "threshold_shift_of_all_cells_V": {"mean": -0.259, "standard_error": 0.069, "cells": 128, "mean_from_the_stack_with_no_layer": 0.006}, "r2SCAN": {"vacuum_step_hafnia_less_silica_eV": -0.755, "slab_gap_eV": 3.903, "highest_filled_state_shares": {"O": 0.95, "Si": 0.0, "Hf": 0.03, "B": 0.0, "Dy": 0.02}, "lowest_empty_state_shares": {"O": 0.4, "Si": 0.0, "Hf": 0.59, "B": 0.0, "Dy": 0.0}, "threshold_shift_V": -0.243, "largest_force_left_eV_per_angstrom": 0.1, "dopants": {"B": {"effective_coordination_number": 2.97, "oxygen_bond_angstrom": 1.373, "share_of_its_oxygens_on_Si": 0.0, "share_of_its_oxygens_on_Hf": 0.83}, "Dy": {"effective_coordination_number": 5.6, "oxygen_bond_angstrom": 2.283, "share_of_its_oxygens_on_Si": 0.35, "share_of_its_oxygens_on_Hf": 0.65}}, "Si_O_Si_bridges": 44, "oxygens_on_one_Si": 8, "O_O_bonds": 0}, "structure_from_the_learned_potentials": {"cell_angstrom": [10.5, 10.5, 29.0], "elements": "O O Si Si Si Si O Si O O O Si O O O O O O O O Si Si Si Si O O O O O O O Si O O O O O O Si O Si O O O Si Si Si Si O O Si Si Si O O O Si O O O O O O Si Si Si O O O O O O Hf O O O Hf O Hf O O Hf Hf O Hf O O O O Hf O Hf Hf O O O O O O O O O O O O O O O O Hf O O Hf Hf O Hf O O O O Hf Hf Hf O Hf Hf Hf Hf O O O O O O Hf O O O O Hf Hf O O Hf B O O Dy O Dy O O Dy O O Dy Dy B O O O O Dy O", "tags": "01000011111001110101001001000010001001101101101111101111101100010011000011211122222122212221112211222121211111121222211212121221121122211211212111111111111111111111", "positions_angstrom": [[1.488, 1.186, 6.945], [3.707, 1.505, 9.878], [5.208, 3.607, 6.289], [2.001, 6.512, 8.51], [0.108, 1.765, 7.639], [2.524, 10.424, 6.719], [0.06, 3.458, 11.265], [8.388, 0.818, 11.896], [3.602, 3.432, 11.64], [3.999, 0.946, 12.58], [8.02, 2.207, 11.164], [10.142, 4.735, 7.939], [2.964, 9.984, 8.238], [9.279, 8.273, 10.396], [4.709, 9.73, 10.266], [6.277, 3.199, 12.833], [0.076, 7.246, 5.145], [9.147, 8.08, 13.039], [6.92, 10.474, 6.158], [5.757, 9.149, 12.814], [5.449, 0.636, 6.492], [6.545, 5.991, 6.431], [3.928, 4.992, 11.468], [3.738, 6.014, 6.154], [5.057, 3.62, 7.905], [6.457, 3.85, 10.088], [7.717, 6.801, 5.675], [5.443, 2.107, 5.812], [2.614, 6.814, 5.321], [1.752, 9.341, 5.787], [2.215, 7.408, 9.79], [5.653, 4.68, 8.969], [9.348, 0.839, 7.13], [1.266, 7.563, 7.514], [6.578, 8.067, 10.431], [9.539, 5.99, 7.119], [3.376, 6.123, 7.739], [3.899, 7.913, 11.716], [9.596, 4.72, 10.903], [9.103, 8.836, 6.26], [5.347, 8.735, 11.327], [0.261, 1.705, 9.269], [10.342, 3.314, 7.159], [10.02, 0.768, 11.71], [7.153, 3.512, 11.508], [9.23, 7.217, 6.075], [3.382, 1.853, 11.431], [9.134, 8.53, 14.658], [4.477, 5.322, 9.962], [9.254, 4.59, 9.306], [0.355, 1.917, 10.879], [4.172, 0.146, 9.117], [2.406, 7.338, 11.364], [8.226, 4.702, 11.763], [10.269, 6.113, 11.376], [1.111, 8.18, 11.983], [9.999, 7.671, 11.732], [7.96, 9.428, 8.355], [1.774, 1.516, 11.57], [7.698, 10.271, 10.883], [6.523, 4.466, 5.863], [3.907, 4.44, 5.726], [3.986, 0.092, 5.972], [7.874, 8.985, 9.939], [1.427, 7.761, 5.897], [8.323, 10.082, 6.928], [4.007, 5.601, 15.177], [2.516, 5.784, 11.777], [5.176, 6.732, 5.964], [1.083, 5.178, 8.55], [6.45, 5.825, 8.081], [5.37, 0.556, 8.111], [7.637, 1.187, 19.618], [9.336, 0.261, 20.213], [7.641, 4.22, 22.032], [0.934, 9.174, 19.088], [6.323, 9.184, 17.006], [9.362, 5.449, 20.248], [7.642, 8.001, 23.411], [0.646, 6.754, 21.83], [4.141, 4.225, 22.042], [5.892, 5.336, 22.315], [4.14, 8.003, 23.417], [6.616, 7.082, 17.686], [5.892, 0.092, 22.324], [0.642, 4.224, 22.041], [9.391, 1.455, 23.804], [7.486, 0.125, 17.901], [2.39, 1.459, 23.811], [4.141, 2.755, 23.435], [5.892, 1.457, 23.802], [0.13, 7.668, 19.892], [7.66, 6.363, 19.444], [3.628, 1.417, 17.643], [2.392, 9.152, 23.848], [2.391, 3.904, 23.855], [4.923, 5.527, 12.626], [7.805, 9.201, 15.437], [9.388, 3.9, 23.853], [0.644, 9.478, 22.032], [4.134, 1.506, 21.848], [6.18, 4.502, 16.41], [2.39, 6.709, 23.795], [2.483, 0.386, 20.192], [7.64, 1.502, 21.846], [8.77, 7.969, 19.447], [4.786, 7.969, 16.142], [4.16, 4.166, 17.827], [8.507, 5.334, 17.943], [5.435, 2.516, 16.807], [7.056, 1.936, 15.879], [4.129, 6.754, 21.831], [7.992, 5.848, 16.027], [0.643, 8.002, 23.416], [5.894, 9.148, 23.843], [2.392, 0.098, 22.329], [7.642, 9.474, 22.025], [0.975, 6.136, 18.864], [5.902, 5.271, 20.073], [4.14, 9.479, 22.032], [4.292, 0.549, 19.386], [0.641, 2.755, 23.436], [4.472, 3.99, 19.721], [9.393, 6.705, 23.783], [0.614, 0.734, 19.399], [9.391, 5.335, 22.315], [2.391, 5.342, 22.32], [4.75, 6.075, 16.961], [3.225, 6.597, 18.186], [5.894, 3.901, 23.854], [10.312, 2.421, 15.196], [2.868, 8.828, 14.37], [5.89, 6.708, 23.782], [0.643, 1.507, 21.849], [7.641, 2.753, 23.432], [2.746, 5.139, 20.054], [5.598, 2.339, 19.162], [9.39, 9.145, 23.841], [1.074, 2.765, 19.0], [10.086, 4.138, 18.785], [9.393, 0.092, 22.325], [0.21, 0.811, 17.455], [7.64, 6.748, 21.828], [5.526, 4.493, 14.321], [9.917, 3.638, 15.658], [7.937, 0.72, 13.41], [10.233, 9.727, 14.728], [4.598, 7.543, 13.995], [2.218, 0.801, 15.286], [1.61, 10.334, 13.555], [6.578, 6.258, 14.643], [5.255, 0.007, 15.84], [5.791, 0.958, 13.924], [8.703, 2.765, 19.044], [4.611, 2.786, 15.035], [1.646, 2.321, 16.701], [8.936, 0.78, 15.926], [2.351, 5.975, 18.998], [6.025, 0.088, 20.288], [0.137, 4.088, 16.79], [8.884, 4.34, 15.156], [9.359, 7.184, 15.508], [3.255, 9.728, 16.379], [4.68, 9.499, 18.255]]}, "structure_after_r2SCAN": {"cell_angstrom": [10.5, 10.5, 29.0], "elements": "O O Si Si Si Si O Si O O O Si O O O O O O O O Si Si Si Si O O O O O O O Si O O O O O O Si O Si O O O Si Si Si Si O O Si Si Si O O O Si O O O O O O Si Si Si O O O O O O Hf O O O Hf O Hf O O Hf Hf O Hf O O O O Hf O Hf Hf O O O O O O O O O O O O O O O O Hf O O Hf Hf O Hf O O O O Hf Hf Hf O Hf Hf Hf Hf O O O O O O Hf O O O O Hf Hf O O Hf B O O Dy O Dy O O Dy O O Dy Dy B O O O O Dy O", "tags": "01000011111001110101001001000010001001101101101111101111101100010011000011211122222122212221112211222121211111121222211212121221121122211211212111111111111111111111", "positions_angstrom": [[1.488, 1.186, 6.945], [3.766, 1.506, 9.884], [5.208, 3.607, 6.289], [2.001, 6.512, 8.51], [0.108, 1.765, 7.639], [2.524, 10.424, 6.719], [0.161, 3.393, 11.231], [8.499, 0.741, 11.795], [3.66, 3.362, 11.696], [4.065, 0.822, 12.542], [8.111, 2.098, 10.992], [10.142, 4.735, 7.939], [2.964, 9.984, 8.238], [9.37, 8.189, 10.275], [4.728, 9.674, 10.214], [6.367, 2.998, 12.688], [0.076, 7.246, 5.145], [9.214, 7.961, 12.887], [6.92, 10.474, 6.158], [5.865, 9.084, 12.712], [5.449, 0.636, 6.492], [6.545, 5.991, 6.431], [3.997, 4.91, 11.476], [3.738, 6.014, 6.154], [5.057, 3.62, 7.905], [6.518, 3.84, 10.03], [7.717, 6.801, 5.675], [5.443, 2.107, 5.812], [2.614, 6.814, 5.321], [1.752, 9.341, 5.787], [2.26, 7.358, 9.804], [5.653, 4.68, 8.969], [9.348, 0.839, 7.13], [1.266, 7.563, 7.514], [6.629, 7.988, 10.334], [9.539, 5.99, 7.119], [3.376, 6.123, 7.739], [4.018, 7.804, 11.648], [9.671, 4.634, 10.879], [9.103, 8.836, 6.26], [5.417, 8.672, 11.234], [0.332, 1.681, 9.241], [10.342, 3.314, 7.159], [10.108, 0.664, 11.583], [7.246, 3.391, 11.395], [9.23, 7.217, 6.075], [3.447, 1.791, 11.447], [9.381, 8.369, 14.486], [4.466, 5.26, 9.955], [9.266, 4.538, 9.297], [0.446, 1.849, 10.848], [4.172, 0.146, 9.117], [2.504, 7.26, 11.368], [8.312, 4.566, 11.747], [10.365, 6.032, 11.289], [1.198, 8.107, 11.946], [10.105, 7.593, 11.609], [7.96, 9.428, 8.355], [1.85, 1.444, 11.556], [7.758, 10.152, 10.877], [6.523, 4.466, 5.863], [3.907, 4.44, 5.726], [3.986, 0.092, 5.972], [7.938, 8.902, 9.897], [1.427, 7.761, 5.897], [8.323, 10.082, 6.928], [4.32, 5.428, 15.105], [2.609, 5.721, 11.823], [5.176, 6.732, 5.964], [1.083, 5.178, 8.55], [6.45, 5.825, 8.081], [5.37, 0.556, 8.111], [8.116, 0.968, 19.346], [9.823, 0.037, 19.932], [8.141, 3.992, 21.759], [1.461, 8.939, 18.709], [6.675, 8.996, 16.822], [9.829, 5.211, 19.974], [8.141, 7.773, 23.138], [1.146, 6.526, 21.556], [4.641, 3.998, 21.768], [6.392, 5.108, 22.042], [4.639, 7.776, 23.144], [7.037, 6.894, 17.486], [6.391, -0.136, 22.05], [1.141, 3.997, 21.768], [9.891, 1.227, 23.53], [7.919, -0.083, 17.648], [2.89, 1.232, 23.538], [4.641, 2.528, 23.162], [6.391, 1.229, 23.528], [0.658, 7.468, 19.596], [8.148, 6.166, 19.194], [4.008, 1.22, 17.518], [2.891, 8.924, 23.575], [2.891, 3.676, 23.581], [5.087, 5.404, 12.55], [8.08, 9.042, 15.243], [9.887, 3.672, 23.58], [1.144, 9.251, 21.758], [4.633, 1.279, 21.575], [6.556, 4.299, 16.224], [2.89, 6.482, 23.521], [2.92, 0.14, 19.956], [8.14, 1.274, 21.573], [9.305, 7.745, 19.174], [5.142, 7.769, 15.995], [4.561, 3.977, 17.666], [8.94, 5.132, 17.671], [5.77, 2.33, 16.679], [7.34, 1.753, 15.693], [4.629, 6.527, 21.558], [8.364, 5.601, 15.768], [1.143, 7.774, 23.143], [6.393, 8.92, 23.57], [2.891, -0.13, 22.056], [8.141, 9.247, 21.752], [1.437, 5.866, 18.603], [6.394, 5.034, 19.81], [4.639, 9.251, 21.758], [4.735, 0.332, 19.202], [1.141, 2.527, 23.162], [4.952, 3.754, 19.537], [9.892, 6.477, 23.51], [1.078, 0.514, 19.11], [9.891, 5.108, 22.042], [2.891, 5.114, 22.047], [5.183, 5.894, 16.839], [3.685, 6.439, 18.065], [6.394, 3.674, 23.581], [10.718, 2.188, 14.92], [3.114, 8.562, 14.29], [6.389, 6.48, 23.508], [1.143, 1.279, 21.575], [8.141, 2.525, 23.158], [3.199, 4.886, 19.834], [6.062, 2.127, 18.923], [9.89, 8.917, 23.568], [1.5, 2.55, 18.725], [10.524, 3.931, 18.484], [9.892, -0.136, 22.051], [0.598, 0.626, 17.2], [8.139, 6.521, 21.554], [5.753, 4.309, 14.206], [10.337, 3.415, 15.368], [8.106, 0.663, 13.32], [10.493, 9.553, 14.513], [4.875, 7.354, 13.879], [2.606, 0.514, 15.193], [1.922, 10.138, 13.472], [6.886, 6.037, 14.459], [5.533, -0.213, 15.72], [5.947, 0.776, 13.829], [9.135, 2.558, 18.731], [4.838, 2.605, 14.953], [2.073, 2.127, 16.463], [9.242, 0.63, 15.689], [2.809, 5.729, 18.796], [6.518, -0.123, 20.027], [0.562, 3.872, 16.492], [9.293, 4.124, 14.882], [9.67, 7.016, 15.305], [3.54, 9.423, 16.319], [5.072, 9.26, 18.114]]}, "notes_on_the_results": {"known_limit": "Where our DFT code holds a lanthanide's 4f shell in the core, it uses pslibrary's PAW files with an added f projector. That projector was set by agreement with VASP, so a repeat in VASP isn't wholly independent. "}, "run_times": ["melt and quench of 2 cells with the learned potential PET-MAD, 64 runs (164 atoms): 3,274 to 5,510 s each on 4 vCPUs (AMD EPYC).", "r²SCAN relaxation in our DFT code, 128 runs (164 atoms): 138 to 979 s each on 16 vCPUs (AMD EPYC, Intel Xeon).", "HSE06 single point in our DFT code, 4 runs (164 atoms): 504 to 807 s each on 16 vCPUs (AMD EPYC)."]}